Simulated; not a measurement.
{"formula": "BTe3O3F15", "space_group": "P6_3/m", "property": "orbital make-up of the electronic states", "method": {"name": "r²SCAN+rVV10, with Löwdin's projections of the states", "program": "our DFT code", "known_error": "In our tests on 61 crystals, our DFT code and VASP agreed within 0.05 eV on a centre and 1 point on a share nine times in ten, but another choice of orbitals often changes a share by 10 to 60% of itself, and typically moves a centre by 0.1 eV, or by 0.3 for an early metal's d and 0.7 for a metal's p."}, "notes": ["Our DFT code projects the states on free atoms' orbitals, made orthogonal by Löwdin's method, and our own script averages over energy, so counts and shares are approximate.", "A shell's centre is the mean energy of the middle 80% of its filled states, over all its element's atoms, and its marks are the means around their 10% and 90% points. Its count includes its share of the bonds, so a formally empty shell has one too.", "What a shell has below the lowest energy that is counted, as in the 2s bands of N, O and F, is left out, so its count can be short.", "Energies are from the valence-band top, and states are counted down to −12 eV, or −17 for Te 5s. A shell may have gaps between its marks, so its centre is a mean and needn't be a level. Weight in a distant band can pull a mark far out, and the centre too.", "The shares of the highest filled and the lowest empty state are means over any states that are degenerate with them. Those within 0.3 eV can differ, since a flatter band nearby can outweigh that state.", "The rest of the states lies in shells that aren't named, such as most elements' outer s, or in no orbital, as between the atoms.", "These states are calculated without spin–orbit coupling, which would split Te 5p.", "The remaining notes are on the crystal's structure and ground state.", "In a crystal of molecules, the gap in r²SCAN+rVV10 was typically 35 to 45% narrower than by G₀W₀ in our tests."], "structure": {"cell": {"a": 9.01, "c": 8.591}, "sites": [["B", "2c", "1/3", "2/3", 0.25], ["Te", "6h", -0.0091, 0.3526, 0.25], ["O", "6h", 0.1582, 0.5881, 0.25], ["F", "6h", 0.3044, 0.1782, 0.25], ["F", "12i", 0.1026, 0.3031, 0.0971], ["F", "12i", 0.1293, 0.6045, 0.6007]], "relaxed_in": "r²SCAN+rVV10", "starting_structure": "a measured one from the Crystallography Open Database"}, "values": {"filled_shells": {"B 2p": {"electrons_per_atom": 1.0, "centre_eV": -3.67, "lower_mark_eV": -7.5, "upper_mark_eV": -1.6}, "Te 5s": {"electrons_per_atom": 0.7, "centre_eV": -9.24, "lower_mark_eV": -9.5, "upper_mark_eV": -8.7}, "Te 5p": {"electrons_per_atom": 1.0, "centre_eV": -5.08, "lower_mark_eV": -5.9, "upper_mark_eV": -3.3}, "O 2p": {"electrons_per_atom": 4.9, "centre_eV": -1.94, "lower_mark_eV": -6.7, "upper_mark_eV": -0.1}, "F 2p": {"electrons_per_atom": 5.5, "centre_eV": -2.19, "lower_mark_eV": -4.9, "upper_mark_eV": -0.9}}, "shares_within_0.3_eV_of_the_valence_band_top_percent": {"O 2p": 79, "F 2p": 18, "Te 5p": 1, "the rest": 2}, "shares_within_0.3_eV_of_the_conduction_band_bottom_percent": {"Te 5s": 45, "F 2p": 36, "O 2p": 9, "Te 5p": 1, "the rest": 10}, "shares_of_the_highest_filled_state_percent": {"O 2p": 79, "F 2p": 20, "the rest": 1}, "shares_of_the_lowest_empty_state_percent": {"Te 5s": 45, "F 2p": 35, "O 2p": 8, "the rest": 12}}, "ground_state": {"method": "r²SCAN+rVV10", "program": "our DFT code", "energy_above_hull_meV_per_atom": 3, "magnetic_order": "none"}, "notes_on_the_results": {"notes": ["The remaining notes are on the crystal's structure and ground state.", "Its volume ends 11% smaller and its cell's c ends 7% shorter than in the measured structure from which it began. The calculation leaves out thermal and zero-point expansion."]}, "run_times": {"this_property": ["Our DFT code, r²SCAN+rVV10 single point with density of states (44 atoms, 48 k-points, 7×7×7 k-mesh for the density of states): 88 s on 16 vCPUs (Intel Xeon)."]}}